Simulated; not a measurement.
{"formula": "SnF4", "space_group": "I4_1/a", "property": "electric field gradients and quadrupole couplings", "method": {"name": "r²SCAN", "program": "dft", "known_error": "In our tests on 74 crystals, 83 quadrupole couplings of various elements lay typically 10% from the measured ones, and within 25% four times in five, though small ones can be far off."}, "notes": ["The gradients are for atoms at rest. Vzz is the tensor's principal value of largest size.", "Spin–orbit coupling is left out, which can move the gradients at and beside Sn. In our tests it moved some heavy elements' by next to nothing, and Bi's in Bi₂Se₃ by over half.", "The remaining notes are on the crystal's structure and ground state.", "The gap of a halide in r²SCAN is typically 25 to 35% too narrow, by our tests."], "values": {"sites": {"Sn": {"Vzz_1e21_V_per_m2": 3.72, "asymmetry": 0.0}, "F": {"Vzz_1e21_V_per_m2": 12.3, "asymmetry": 0.6, "Vzz_axis": "at 24° to its shortest bond (to Sn)"}}}, "structure": {"origin_choice": 2, "cell": {"a": 4.906, "c": 9.774}, "sites": [["Sn", "4a", 0, 0.25, 0.125], ["F", "16f", 0.1718, 0.0465, 0.3019]], "relaxed_in": "r²SCAN", "starting_structure": "a calculated one from the Alexandria database"}, "ground_state": {"method": "r²SCAN", "program": "dft", "energy_above_hull_meV_per_atom": 21, "magnetic_order": "none"}, "notes_on_the_results": {"notes": ["By Löwdin's projections, F's p orbital along the axis of Vzz holds 1.75 electrons, and the two across it 1.92 each on average. These counts move charge from anions to cations, so they compare only between sites with like neighbours, and to about 0.03 electron. In our tests an imbalance of under 0.2 electron followed the gradient poorly.", "The remaining notes are on the crystal's structure and ground state.", "The crystal's relaxation began in space group C2/c with 10 atoms in the primitive cell, and ended within 0.03 Å of the higher symmetry of space group I4_1/a.", "The crystal lies 21 meV per atom above another structure of this formula, a measured one (COD 1528582) in space group I4/mmm."]}, "run_times": {"this_property": ["r²SCAN single point with electric field gradients (10 atoms, 320 k-points): 13 s on 4 vCPUs (Intel Xeon).", "r²SCAN single point (10 atoms, 320 k-points): 35 s on 4 vCPUs (Intel Xeon).", "Together these used 3.2 vCPU-minutes."]}}